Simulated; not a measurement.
{"formula": "SrZrCl6", "space_group": "R-3", "property": "relaxed structure and formation energy", "method": {"name": "r²SCAN+rVV10", "program": "dft"}, "notes": ["A learned potential took the relaxation's first steps, and DFT finished it. No distortion of lower symmetry was looked for, except any that an order of spins or orbitals brings, so the crystal may be unstable against one.", "The hull is built from a list of measured and predicted phases of these elements, in the same method. Most of those were relaxed by a learned potential and then loosely by DFT, which in a few left the potential's cell as it was.", "In our tests the cohesive energies of 22 transition metals missed by 0.4 eV per atom on average, and a compound carries its elements' errors in proportion.", "Our list of phases has no other structure of this formula, so none was compared.", "The gap of a halide in r²SCAN+rVV10 is typically 25 to 35% too narrow, by our tests."], "values": {"formation_energy_eV_per_atom": -2.433, "energy_above_hull_meV_per_atom": 17, "cohesive_energy_eV_per_atom": 4.41, "band_gap_eV": 4.01, "gap_is_direct": false, "least_direct_gap_eV": 4.09, "density_g_per_cm3": 2.9, "volume_Å3_per_atom": 27.98, "magnetic_order": "none", "dimensions_of_bonding": 3, "is_polar": false, "nearest_neighbours_Å": {"Zr–Cl": 2.47, "Sr–Cl": 2.9}, "neighbours": {"Sr": "6 Cl at 2.90 Å [SrCl₆ octahedron]", "Zr": "6 Cl at 2.47 Å [ZrCl₆ octahedron]", "Cl": "1 Zr at 2.47 Å and 1 Sr at 2.90 Å"}, "lowest_mixture_of_other_formulas": [{"formula": "ZrCl4", "space_group": "P2/c", "share_of_atoms": 0.625, "formation_energy_eV_per_atom": -2.161, "structure_is_from": "the Materials Project"}, {"formula": "SrCl2", "space_group": "Pnma", "share_of_atoms": 0.375, "formation_energy_eV_per_atom": -2.932, "structure_is_by_analogy": true}], "energy_above_that_mixture_meV_per_atom": 17}, "measured": ["Measured on SrZrCl6 (phase not stated): density 3.05 g/cm³ (298 K)."], "structure": {"cell": {"a": 6.51, "c": 18.296}, "sites": [["Sr", "3a", 0, 0, 0], ["Zr", "3b", 0, 0, 0.5], ["Cl", "18f", 0.0308, 0.3257, 0.4226]], "relaxed_in": "r²SCAN+rVV10", "before_relaxation": {"source": "a calculated one from the Alexandria database", "space_group": "R-3", "cell": {"a": 6.801, "c": 18.587}, "sites": [["Sr", "3a", 0, 0, 0], ["Zr", "3b", 0, 0, 0.5], ["Cl", "18f", 0.0072, 0.3038, 0.4229]]}}, "notes_on_the_results": {"notes": ["Through its 6 Cl, Sr shares corners with 6 Zr. Through its 6 Cl, Zr shares corners with 6 Sr.", "The formation energy is relative to fcc Sr (ferromagnetic in r²SCAN+rVV10, unlike the real metal; the moments lower that metal by about 8 meV per Sr atom), ω-Zr (lower in r²SCAN+rVV10 than its usual form) and Cl₂ molecules.", "The SrCl₂ in the mixture lies 9 meV per atom below a measured form, which is in space group Fm-3m (COD 1541509).", "No moments survive from a start with parallel spins.", "The band gap is indirect, from a point near k = (0.29, −0.1, 0.67) to the zone-boundary point k = (0, 0.5, 1). The least direct gap lies at a point near k = (0.43, −0.19, 0.53). Here k is in the reciprocal axes of the conventional cell."], "on_the_method": {"known_error": "On compounds with a large volume per atom in our tests, it missed measured formation enthalpies by 0.06 eV per atom and volumes by 1.7% on average. Its competing phases and elements may have used any of our builds. Put on one zero, their energies agreed within 0.13 meV per atom in nine of ten, but about one magnetic run in fifty ended in another state."}}, "run_times": {"relaxation_and_ground_state": ["The learned potential PET-MAD, first guess at the structure, which DFT may not use (8 atoms): 9 s on 4 vCPUs (AMD EPYC).", "r²SCAN+rVV10 single point, 2 runs (8 atoms): 8 s (50 k-points, spin-polarised) and 10 s (200 k-points) on 4 vCPUs (Intel Xeon).", "r²SCAN+rVV10 relaxation (8 atoms, 50 k-points, 6 steps): 10 s on 4 vCPUs (Intel Xeon).", "r²SCAN+rVV10 single point with band energies, 2 runs (8 atoms, 50 k-points): 12 s (bands at 52 k-points) and 13 s (bands at 64 k-points) on 4 vCPUs (Intel Xeon).", "Together these used 4.1 vCPU-minutes."]}}